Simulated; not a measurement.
{"formula": "La2Fe2O3S2", "space_group": "I4/mmm", "property": "effective masses", "method": {"name": "r²SCAN without spin–orbit coupling or phonons, as the bare bands' conductivity masses, averaged over each edge's carriers at 300 K", "program": "The DFT code and BoltzTraP2 26.3.1", "known_error": "We have no test on magnets or on bands as narrow as its electrons' and holes', whose masses depend strongly on the functional, and whose real carriers often hop as small polarons."}, "notes": ["A carrier's mass is the harmonic mean over directions.", "The distance to the next band is the least at one k-point, among the states within 0.1 eV of the edge.", "The masses are averaged over magnetic domains.", "The moments are held in their order, which a real crystal may have lost at 300 K. Another order, even of nearly the same energy, can halve or double a heavy mass.", "Values are capped at 50 mₑ. A heavier mass is only rough, and the interpolation's noise can make it far too light.", "The magnetic cell is 4 times as large as the crystal's primitive cell. That folds the bands, so the next band can be the same one, brought from another wavevector.", "The remaining notes are on the crystal's structure and ground state.", "r²SCAN can choose the wrong magnetic order, or give one to a crystal that really has none.", "r²SCAN puts the magnetic metals Cr, Fe and Co too low in energy beside many of their compounds, so this crystal's energy above the hull may be too high."], "caution": "Some of these results are doubtful; see the notes after them.", "structure": {"cell": {"a": 4.027, "c": 18.016}, "sites": [["La", "4e", 0, 0, 0.1809], ["Fe", "4c", 0, 0.5, 0], ["O", "2a", 0, 0, 0], ["O", "4d", 0, 0.5, 0.25], ["S", "4e", 0, 0, 0.408]], "relaxed_in": "r²SCAN", "starting_structure": "a calculated one from the Open Quantum Materials Database"}, "values": {"electron_mass_mₑ": "over 50", "electron_masses_by_direction_mₑ": {"in the ab plane": "over 50", "along c": "over 50"}, "electron_density_of_states_mass_mₑ": 16, "effective_density_of_conduction_states_at_300_K_per_cm3": 1.5e+21, "distance_to_the_next_conduction_band_of_its_spin_eV": 0.56, "hole_mass_mₑ": 5.5, "hole_masses_by_direction_mₑ": {"in the ab plane": 3.7, "along c": "over 50"}, "hole_density_of_states_mass_mₑ": 6.9, "effective_density_of_valence_states_at_300_K_per_cm3": 4.5e+20, "distance_to_the_next_valence_band_of_its_spin_eV": 0.15}, "ground_state": {"method": "r²SCAN", "program": "dft", "energy_above_hull_meV_per_atom": 30, "magnetic_order": "antiferromagnetic"}, "notes_on_the_results": {"notes": ["Electrons: 72 mₑ in the ab plane and 420 along c, with a harmonic mean of 99. Their density-of-states mass, with all bands and valleys, is 15.5 mₑ. At the edge's own wavevector, the next band of its spin lies 0.60 eV higher. Among the states within 0.1 eV of the edge, that vertical distance falls to about 0.56 eV.", "Holes: 3.70 mₑ in the ab plane and 1900 along c, with a harmonic mean of 5.54. Their density-of-states mass, with all bands and valleys, is 6.88 mₑ. At the edge's own wavevector, the next band of its spin lies 0.21 eV lower. Among the states within 0.1 eV of the edge, that vertical distance falls to about 0.15 eV.", "HSE06 puts a band edge in another valley, so the masses may differ from these.", "The gap of these bands, 0.64 eV, is well under HSE06's, 3.05, but HSE06 can overstate the gaps of such compounds, so either may be the nearer.", "The remaining notes are on the crystal's structure and ground state.", "Without a U, the gap in r²SCAN of a compound with moments on an open d shell can be several times too narrow."]}, "run_times": {"this_property": ["r²SCAN single point with band energies, 5 runs (36 atoms, 75 k-points, spin-polarised): from 26 s (bands at 1 k-point) to 4.0 min (bands at 218 k-points) on 16 vCPUs (AMD EPYC), summing to 11 min.", "BoltzTraP2, band interpolation and Boltzmann transport (36 atoms, 10 bands, 227 irreducible k-points): 5 s on 4 vCPUs (AMD EPYC).", "Together these used 3.0 vCPU-hours."]}}